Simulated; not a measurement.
{"material": "amorphous SiO₂/largely crystalline HfO₂ with an oxide layer of 75% B and 25% Ga", "family": "dipole layers between amorphous silica and largely crystalline hafnia", "design": {"dopant": "B", "codopant": "Ga", "share": 25}, "added_cations_1e14_per_cm2": {"B": 5.44, "Ga": 1.81}, "method": "Learned potentials made this structure. NEP89 quenched the two films, and PET-MAD relaxed them, and then, with every mass set to 25 u, melted the middle of the stack at 5000 K, held it at 3200 K for 4.5 ps, cooled it to 1400 K in 9 ps and then to 100 K, and relaxed it. r²SCAN at 500 eV (PAW, Γ point, dipole correction) then relaxed it for up to 12 steps, towards 0.12 eV/Å. Atoms tagged 0 stayed where the potentials put them, and those tagged 2 moved as one body. The undoped stacks' and crystalline oxides' values were calculated beforehand in the DFT code, with the same PAW files. A threshold shift is the vacuum step of a blank, which is the same stack with a layer of HfO₂, less this stack's.", "check_against_measurements": "This method missed its check: for six elements, differences between mean shifts were 0.32 V off, where 0.25 was allowed and predicting no change gives 0.44. That supports a large change's direction, and not its size. The other quantities are unchecked. No measured shift was compared for B. No measured shift was compared for Ga.", "limits": "There is no silicon channel, gate metal or fixed charge, and the layer was put at the interface by hand. The potentials have no explicit long-range electrostatics. PET-MAD's energies favour large dipoles more than r²SCAN's do, so it probably exaggerates differences between layers. The slab's free faces can set its gap. The melt's height is fixed by an assumed volume for each oxide, which the added thickness mostly repeats.", "note": "This is one small glass. Its step scatters from glass to glass by 0.6 to 1.2 V, depending on the layer, so only the mean of many is a prediction. A state's shares are as the DFT code divides it among the atoms, and another division would give other shares.", "zero_of_the_shifts": "The blank only adds HfO₂ to HfO₂, which should shift nothing, yet its vacuum step lies 0.26 ± 0.05 V from that of the stack with no layer, for an unknown cause. So the zero of these shifts is unsure by about that much, and those from the blank were mostly more negative than the measured ones.", "threshold_shift_of_all_cells_V": {"mean": 0.026, "standard_error": 0.08, "cells": 128, "mean_from_the_stack_with_no_layer": 0.29}, "r2SCAN": {"vacuum_step_hafnia_less_silica_eV": -2.157, "slab_gap_eV": 3.797, "highest_filled_state_shares": {"O": 0.95, "Si": 0.03, "Hf": 0.0, "Ga": 0.0, "B": 0.02}, "lowest_empty_state_shares": {"O": 0.4, "Si": 0.0, "Hf": 0.6, "Ga": 0.0, "B": 0.0}, "threshold_shift_V": 0.774, "largest_force_left_eV_per_angstrom": 0.589, "dopants": {"B": {"effective_coordination_number": 3.09, "oxygen_bond_angstrom": 1.382, "share_of_its_oxygens_on_Si": 0.25, "share_of_its_oxygens_on_Hf": 0.62}, "Ga": {"effective_coordination_number": 3.24, "oxygen_bond_angstrom": 1.811, "share_of_its_oxygens_on_Si": 0.33, "share_of_its_oxygens_on_Hf": 0.67}}, "Si_O_Si_bridges": 45, "oxygens_on_one_Si": 6, "O_O_bonds": 0}, "structure_from_the_learned_potentials": {"cell_angstrom": [10.5, 10.5, 29.0], "elements": "O O O O O O O O Si O Si O O O Si O Si O O Si O Si O O Si Si Si O O O Si O O O Si O Si O O O Si O O O O O O O O Si Si Si Si O Si O O O O Si O O Si O Si O Si O O O Si Si Hf O O Hf Hf O O O O Hf O O O O O Hf O Hf O O O O Hf O O Hf O Hf O Hf O O O O O O Hf O O O O Hf Hf Hf O Hf O O Hf O O O Hf O Hf O O O Hf Hf O O Hf O Hf O O O Hf O Hf O O O Ga O B B B B O Ga B O B O O O O O O O", "tags": "00101010110110110010100000011110010101010110100010100010111100111010101121212222121221211112112121121212221122221211212211212212212211211112121111111111111111111111", "positions_angstrom": [[5.346, 7.885, 5.693], [6.791, 5.822, 6.094], [7.263, 10.174, 10.782], [0.037, 2.566, 6.909], [5.439, 3.638, 11.656], [3.437, 4.273, 8.328], [5.347, 8.516, 16.204], [1.665, 0.792, 5.941], [3.979, 7.926, 11.602], [3.953, 8.123, 9.964], [1.586, 2.216, 6.703], [7.274, 4.689, 10.132], [0.232, 9.428, 11.04], [2.336, 8.826, 7.439], [7.741, 0.795, 9.712], [1.728, 3.504, 10.114], [7.77, 0.373, 6.542], [4.191, 5.452, 6.069], [7.991, 2.941, 12.134], [1.474, 7.513, 7.916], [6.882, 1.126, 13.73], [8.383, 5.905, 6.363], [7.542, 0.557, 8.137], [5.347, 9.317, 7.889], [9.937, 8.491, 6.153], [5.214, 8.133, 9.004], [2.143, 9.734, 6.078], [0.443, 4.126, 12.345], [5.246, 8.884, 12.016], [1.463, 7.47, 9.537], [10.165, 0.428, 11.302], [5.153, 6.782, 8.089], [8.458, 3.424, 8.228], [2.926, 2.904, 12.335], [2.932, 2.97, 9.143], [5.022, 1.159, 12.228], [5.375, 6.476, 6.492], [7.728, 8.004, 12.386], [8.534, 5.994, 7.988], [2.46, 8.436, 11.901], [9.028, 3.075, 6.73], [8.142, 6.916, 14.887], [9.763, 5.049, 10.137], [8.937, 9.77, 6.242], [8.85, 5.608, 12.705], [9.098, 7.178, 5.616], [3.725, 9.862, 5.637], [1.899, 6.135, 7.136], [9.346, 0.94, 9.989], [8.52, 4.809, 9.098], [6.722, 8.758, 11.344], [2.922, 4.879, 6.897], [5.168, 9.394, 6.261], [10.449, 7.977, 7.607], [7.712, 6.637, 13.318], [0.84, 8.941, 5.374], [6.534, 7.949, 9.935], [0.83, 1.524, 11.624], [9.162, 0.511, 12.57], [1.459, 3.008, 11.628], [6.382, 10.398, 5.828], [2.355, 1.893, 8.089], [1.143, 8.07, 11.024], [3.998, 2.19, 10.038], [8.29, 1.731, 13.206], [8.192, 1.866, 6.034], [4.322, 2.47, 11.601], [2.261, 3.598, 6.105], [0.409, 6.816, 11.761], [8.988, 4.465, 5.878], [10.088, 5.437, 11.682], [6.899, 3.378, 11.008], [3.968, 2.46, 23.201], [7.813, 8.707, 17.751], [2.679, 4.213, 23.571], [5.633, 0.701, 18.21], [1.302, 4.212, 22.101], [0.18, 9.463, 21.804], [7.96, 5.956, 21.61], [7.954, 9.457, 21.61], [9.148, 2.374, 14.392], [3.964, 9.46, 23.202], [6.824, 4.326, 19.931], [5.433, 5.961, 21.803], [5.119, 7.71, 23.622], [9.374, 0.59, 19.561], [2.706, 9.461, 21.618], [5.624, 4.462, 18.255], [4.066, 0.983, 19.606], [0.22, 4.299, 17.989], [7.171, 5.879, 17.735], [7.924, 7.709, 23.562], [1.496, 0.664, 19.914], [9.342, 4.22, 19.594], [1.302, 7.713, 22.103], [6.904, 7.697, 19.9], [2.674, 0.711, 23.573], [2.995, 9.62, 19.522], [2.186, 7.775, 19.783], [3.97, 5.96, 23.199], [6.485, 2.606, 18.108], [6.553, 4.212, 22.096], [2.067, 0.828, 15.686], [10.365, 7.713, 23.626], [5.12, 4.211, 23.624], [2.676, 7.713, 23.574], [1.676, 3.417, 14.793], [1.847, 5.44, 17.764], [9.213, 9.46, 23.194], [2.71, 5.964, 21.618], [0.182, 2.463, 21.805], [5.429, 9.463, 21.806], [4.016, 3.954, 19.303], [9.215, 2.462, 23.194], [3.24, 2.506, 15.437], [0.207, 0.851, 18.064], [5.116, 0.712, 23.626], [2.712, 2.466, 19.547], [7.923, 0.713, 23.559], [10.363, 0.712, 23.623], [5.903, 7.685, 17.936], [4.657, 6.319, 18.75], [7.926, 4.214, 23.572], [4.839, 9.254, 18.707], [6.546, 0.712, 22.094], [7.957, 2.47, 21.611], [8.471, 9.227, 19.678], [0.185, 5.964, 21.81], [10.367, 4.21, 23.625], [9.671, 6.135, 17.892], [1.3, 0.712, 22.101], [9.214, 5.96, 23.197], [4.191, 6.41, 12.117], [9.888, 4.593, 15.987], [6.549, 7.712, 22.093], [6.85, 0.672, 19.885], [2.779, 5.849, 19.394], [1.558, 2.506, 17.877], [7.131, 0.265, 16.927], [2.708, 2.458, 21.619], [8.407, 6.039, 19.526], [5.43, 2.463, 21.805], [8.139, 2.462, 19.414], [1.502, 4.206, 19.995], [4.635, 7.442, 14.16], [5.137, 6.224, 16.12], [8.729, 6.017, 16.315], [9.548, 7.694, 19.989], [4.854, 6.193, 13.376], [5.028, 7.476, 15.415], [8.161, 9.917, 17.069], [2.747, 0.373, 16.744], [9.507, 2.459, 17.864], [10.434, 3.561, 14.575], [4.615, 5.076, 15.512], [3.961, 1.04, 16.97], [5.558, 1.334, 13.489], [4.31, 5.033, 14.22], [4.73, 1.825, 14.428], [2.121, 10.076, 17.688], [6.29, 5.928, 13.238], [4.471, 4.001, 16.405], [6.854, 2.104, 10.016], [9.5, 10.16, 16.981]]}, "structure_after_r2SCAN": {"cell_angstrom": [10.5, 10.5, 29.0], "elements": "O O O O O O O O Si O Si O O O Si O Si O O Si O Si O O Si Si Si O O O Si O O O Si O Si O O O Si O O O O O O O O Si Si Si Si O Si O O O O Si O O Si O Si O Si O O O Si Si Hf O O Hf Hf O O O O Hf O O O O O Hf O Hf O O O O Hf O O Hf O Hf O Hf O O O O O O Hf O O O O Hf Hf Hf O Hf O O Hf O O O Hf O Hf O O O Hf Hf O O Hf O Hf O O O Hf O Hf O O O Ga O B B B B O Ga B O B O O O O O O O", "tags": "00101010110110110010100000011110010101010110100010100010111100111010101121212222121221211112112121121212221122221211212211212212212211211112121111111111111111111111", "positions_angstrom": [[5.346, 7.885, 5.693], [6.791, 5.822, 6.094], [7.298, 10.229, 10.774], [0.037, 2.566, 6.909], [5.409, 3.661, 11.633], [3.437, 4.273, 8.328], [5.246, 8.654, 16.045], [1.665, 0.792, 5.941], [3.975, 7.998, 11.555], [3.936, 8.184, 9.929], [1.586, 2.216, 6.703], [7.248, 4.726, 10.104], [0.234, 9.508, 11.056], [2.336, 8.826, 7.439], [7.758, 0.848, 9.701], [1.793, 3.57, 10.152], [7.77, 0.373, 6.542], [4.191, 5.452, 6.069], [7.992, 3.054, 12.113], [1.474, 7.513, 7.916], [6.983, 1.232, 13.748], [8.383, 5.905, 6.363], [7.542, 0.557, 8.137], [5.347, 9.317, 7.889], [9.937, 8.491, 6.153], [5.214, 8.133, 9.004], [2.143, 9.734, 6.078], [0.459, 4.203, 12.29], [5.249, 8.953, 11.951], [1.457, 7.513, 9.54], [10.19, 0.518, 11.317], [5.153, 6.782, 8.089], [8.458, 3.424, 8.228], [2.926, 2.935, 12.489], [2.932, 2.97, 9.143], [5.038, 1.206, 12.347], [5.375, 6.476, 6.492], [7.749, 8.03, 12.254], [8.534, 5.994, 7.988], [2.46, 8.479, 11.894], [9.028, 3.075, 6.73], [7.926, 7.259, 14.75], [9.736, 5.087, 10.152], [8.937, 9.77, 6.242], [8.915, 5.677, 12.796], [9.098, 7.178, 5.616], [3.725, 9.862, 5.637], [1.899, 6.135, 7.136], [9.355, 1.024, 10.009], [8.52, 4.809, 9.098], [6.723, 8.82, 11.282], [2.922, 4.879, 6.897], [5.168, 9.394, 6.261], [10.449, 7.977, 7.607], [7.688, 6.722, 13.227], [0.84, 8.941, 5.374], [6.546, 7.985, 9.9], [0.904, 1.576, 11.585], [9.248, 0.696, 12.622], [1.471, 3.076, 11.649], [6.382, 10.398, 5.828], [2.355, 1.893, 8.089], [1.133, 8.138, 11.015], [3.928, 2.165, 10.117], [8.356, 1.915, 13.237], [8.192, 1.866, 6.034], [4.325, 2.467, 11.656], [2.261, 3.598, 6.105], [0.383, 6.894, 11.745], [8.988, 4.465, 5.878], [10.096, 5.499, 11.679], [6.878, 3.423, 10.99], [3.743, 3.343, 23.106], [7.565, 9.473, 17.69], [2.454, 5.096, 23.476], [5.346, 1.653, 18.038], [1.077, 5.095, 22.006], [-0.045, 10.345, 21.709], [7.735, 6.838, 21.515], [7.729, 10.34, 21.515], [9.169, 2.669, 14.397], [3.739, 10.343, 23.106], [6.568, 5.185, 19.808], [5.208, 6.844, 21.708], [4.894, 8.593, 23.527], [9.166, 1.503, 19.665], [2.481, 10.343, 21.523], [5.369, 5.32, 18.017], [3.834, 1.854, 19.488], [0.015, 5.11, 17.955], [6.962, 6.74, 17.705], [7.699, 8.592, 23.467], [1.28, 1.535, 19.854], [9.126, 5.098, 19.557], [1.076, 8.596, 22.008], [6.659, 8.584, 19.866], [2.448, 1.593, 23.477], [2.708, 10.51, 19.382], [1.976, 8.652, 19.681], [3.745, 6.843, 23.104], [6.281, 3.476, 17.969], [6.328, 5.095, 22.001], [2.011, 1.318, 15.298], [10.14, 8.596, 23.531], [4.895, 5.094, 23.528], [2.451, 8.596, 23.479], [1.499, 3.995, 14.832], [1.616, 6.295, 17.683], [8.988, 10.343, 23.098], [2.485, 6.847, 21.522], [-0.043, 3.346, 21.71], [5.204, 10.346, 21.711], [3.801, 4.832, 19.162], [8.99, 3.344, 23.099], [3.169, 2.982, 14.946], [-0.07, 1.728, 18.126], [4.891, 1.595, 23.53], [2.508, 3.358, 19.448], [7.698, 1.596, 23.464], [10.138, 1.594, 23.528], [5.666, 8.614, 17.988], [4.409, 7.169, 18.554], [7.701, 5.097, 23.476], [4.516, 10.152, 18.483], [6.321, 1.595, 21.998], [7.732, 3.352, 21.515], [8.26, 10.148, 19.569], [-0.04, 6.846, 21.715], [10.142, 5.093, 23.53], [9.472, 6.933, 17.793], [1.074, 1.595, 22.006], [8.989, 6.842, 23.101], [4.229, 6.465, 12.001], [9.652, 5.179, 15.973], [6.324, 8.595, 21.998], [6.594, 1.534, 19.736], [2.56, 6.717, 19.282], [1.255, 3.323, 17.865], [6.768, 0.962, 16.795], [2.483, 3.341, 21.524], [8.196, 6.904, 19.442], [5.205, 3.346, 21.71], [7.86, 3.368, 19.361], [1.287, 5.081, 19.907], [4.748, 7.47, 14.034], [5.163, 6.278, 15.992], [8.489, 6.631, 16.294], [9.303, 8.59, 19.871], [4.903, 6.234, 13.237], [5.075, 7.554, 15.309], [7.843, 10.689, 17.036], [2.464, 1.104, 16.538], [9.215, 3.288, 17.852], [10.25, 4.044, 14.656], [4.49, 5.226, 15.395], [3.652, 1.789, 16.822], [5.662, 1.52, 13.558], [4.253, 5.095, 14.088], [4.93, 2.194, 14.44], [1.759, 10.976, 17.57], [6.318, 5.904, 13.102], [4.141, 4.297, 16.335], [6.839, 2.137, 10.015], [9.167, 11.004, 17.135]]}, "run_times": ["melt and quench of 2 cells with the learned potential PET-MAD, 64 runs (164 atoms): 2,203 to 5,410 s each on 4 vCPUs (AMD EPYC, Intel Xeon).", "r²SCAN relaxation, 128 runs (164 atoms): 99 to 746 s each on 16 vCPUs (AMD EPYC, Intel Xeon).", "HSE06 single point, 4 runs (164 atoms): 382 to 985 s each on 16 vCPUs (AMD EPYC, Intel Xeon)."]}